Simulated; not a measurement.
{"formula": "CdAlIO6", "space_group": "P-31c", "property": "electric field gradients and quadrupole couplings", "method": {"name": "r²SCAN", "program": "dft", "known_error": "In our tests on 74 crystals, 83 quadrupole couplings of various elements lay typically 10% from the measured ones, and within 25% four times in five, though small ones can be far off."}, "notes": ["The gradients are for atoms at rest. Vzz is the tensor's principal value of largest size. A coupling is the size of eQVzz/h, for the isotope's tabulated quadrupole moment Q (Stone, IAEA, INDC(NDS)-0833, 2021).", "Spin–orbit coupling is left out, which can move the gradients at and beside I. In our tests it moved some heavy elements' by next to nothing, and Bi's in Bi₂Se₃ by over half.", "The remaining notes are on the crystal's structure and ground state.", "The gap in r²SCAN is typically 20 to 30% too narrow, by our tests."], "structure": {"cell": {"a": 5.004, "c": 9.73}, "sites": [["Cd", "2b", 0, 0, 0], ["Al", "2c", "1/3", "2/3", 0.25], ["I", "2d", "2/3", "1/3", 0.25], ["O", "12i", 0.0034, 0.3732, 0.643]], "relaxed_in": "r²SCAN", "starting_structure": "a calculated one from the Alexandria database"}, "values": {"sites": {"Cd": {"Vzz_1e21_V_per_m2": -2.79, "asymmetry": 0.0}, "Al": {"Vzz_1e21_V_per_m2": 0.62, "asymmetry": 0.0, "isotope": "27Al", "quadrupole_coupling_size_MHz": 2.2, "highest_NQR_line_MHz": 0.659}, "I": {"Vzz_1e21_V_per_m2": 2.09, "asymmetry": 0.0, "Vzz_axis": "along c", "isotope": "127I", "quadrupole_coupling_size_MHz": 34.9, "highest_NQR_line_MHz": 10.5}, "O": {"Vzz_1e21_V_per_m2": 13.8, "asymmetry": 0.48, "isotope": "17O", "quadrupole_coupling_size_MHz": 8.53, "highest_NQR_line_MHz": 2.46}}}, "ground_state": {"method": "r²SCAN", "program": "dft", "energy_above_hull_meV_per_atom": 0, "magnetic_order": "none"}, "notes_on_the_results": {"notes": ["By Löwdin's projections, I's p orbital along the axis of Vzz holds 0.82 electrons, and the two across it 0.82 each on average. These counts move charge from anions to cations, so they compare only between sites with like neighbours, and to about 0.03 electron. In our tests an imbalance of under 0.2 electron followed the gradient poorly."]}, "run_times": {"this_property": ["r²SCAN single point with electric field gradients (18 atoms, 256 k-points): 26 s on 4 vCPUs (Intel Xeon).", "r²SCAN single point (18 atoms, 256 k-points): 38 s on 4 vCPUs (Intel Xeon).", "Together these used 4.3 vCPU-minutes."]}}